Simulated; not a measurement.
{"formula": "As2SeS2", "space_group": "R-3m", "property": "one free layer's structure and bands, and the energy to peel it off the crystal", "method": {"name": "r²SCAN+rVV10, with HSE06 for the gap that is marked so", "program": "dft", "known_error": "In our tests its exfoliation energies lay within the wide scatter of measurements for three crystals and 35% under the one measurement for a fourth, the gaps of 11 monolayers were on average a fifth narrower than tunnelling spectra give on a substrate (which itself narrows them), and the ionisation energies of three dichalcogenides were within 0.15 eV of the usual values on a substrate, so that with the narrow gaps their affinities came out 0.4 to 0.6 eV too large, while wide-gap BN's ionisation energy was 1.5 eV too small. Those tests were all without HSE06."}, "notes": ["Here k is in the reciprocal vectors of the layer's cell.", "The layer's values leave out spin–orbit coupling.", "The shortest contact between the crystal's layers is S–S.", "The layer was relaxed with about 14 Å of vacuum between its images, keeping its symmetry, and wasn't tested for distortions or unstable vibrations. Its cell is converged to about 0.3% by its stress, with any steps made between relaxations in fixed cells.", "The space group and the ground state are the bulk crystal's, as are the sizes of the errors in the later notes, though their warnings about the method hold for the layer too."], "caution": "Some of these results are doubtful; see the notes after them.", "structure": {"free_layer": {"layer_group_in_its_standard_setting": "p-3m1", "cell": {"a": 3.657, "b": 3.657, "gamma": 120.0}, "columns": ["element", "x", "y", "height_Å"], "atoms": [["As", 0.6667, 0.3333, -1.802], ["As", 0.3333, 0.6667, 1.802], ["Se", 0.0, 0.0, 0.0], ["S", 0.3333, 0.6667, -3.136], ["S", 0.6667, 0.3333, 3.136]], "relaxed_in": "r²SCAN+rVV10"}, "bulk_crystal": {"cell": {"a": 3.665, "c": 27.463}, "sites": [["As", "6c", 0, 0, 0.3988], ["Se", "3a", 0, 0, 0], ["S", "6c", 0, 0, 0.2194]], "relaxed_in": "r²SCAN+rVV10", "starting_structure": "a calculated one from the Alexandria database"}}, "values": {"exfoliation_energy_meV_per_Å2": 19.4, "exfoliation_energy_meV_per_atom": 45, "layer_band_gap_eV": 1.1, "layer_gap_is_direct": false, "layer_least_direct_gap_eV": 1.34, "layer_valence_top_at": "a point near k = (0.16, 0.07)", "layer_conduction_bottom_at": "Γ", "layer_band_gap_hse06_eV": 1.43, "layer_ionisation_energy_eV": 5.92, "layer_electron_affinity_eV": 4.82, "layer_magnetic_order": "none", "layer_thickness_between_outermost_nuclei_Å": 6.27, "layer_strain_when_freed_percent": -0.2, "layer_spacing_in_the_crystal_Å": 9.15, "shortest_contact_between_layers_Å": 3.59}, "ground_state": {"method": "r²SCAN+rVV10", "program": "dft", "energy_above_hull_meV_per_atom": 119, "magnetic_order": "none"}, "notes_on_the_results": {"notes": ["Where the edges lie is less sure than the gap, since other valleys may come close.", "In HSE06, by the DFT code, at the same positions and without spin–orbit coupling, the layer's gap is 1.43 eV, indirect by 0.25 eV. The crystal's gap in HSE06 is 1.20 eV.", "The remaining notes are on the crystal's structure and ground state.", "The crystal lies 119 meV per atom above another structure of this formula, one from our own calculations in space group P2_1/c.", "At its size, the gap in r²SCAN+rVV10 is typically 20 to 40% too narrow, by our tests, and can be under half the real one."]}, "run_times": {"this_property": ["r²SCAN+rVV10 single point, 7 runs (5 atoms): from 5 s to 13 s (both of those: 324 k-points) on 4 vCPUs (AMD EPYC), summing to 58 s.", "r²SCAN+rVV10 relaxation in a fixed cell, 3 runs (5 atoms, 81 k-points, cell with vacuum): from 8 s (3 steps) to 9 s (4 steps) on 4 vCPUs (AMD EPYC), summing to 26 s.", "r²SCAN+rVV10 single point with band energies, 3 runs (5 atoms, 49 k-points, cell with vacuum): from 9 s (bands at 43 k-points) to 13 s (bands at 61 k-points) on 4 vCPUs (AMD EPYC), summing to 31 s.", "HSE06 single point with band energies, 2 runs (5 atoms): 17 s (169 k-points, bands at 6 k-points) and 32 s (144 k-points, bands at 5 k-points) on 16 vCPUs (AMD EPYC).", "Together these used 21 vCPU-minutes."]}}